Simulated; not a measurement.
{"property": "hyperfine couplings of a paramagnetic defect, as ESR and ENDOR would see them", "host": "orthorhombic Si₂N₂O", "formula": "Si2N2O", "defect": "Al on a site of Si", "symbol": "Al_Si", "charge": 1, "spin_S": "1", "method": "Every coupling is calculated by DFT, and not measured, in the plane-wave PAW program VASP 6.6.1 (a patched build), with the tensors as in Szász, Hornos, Marsman and Gali (Phys. Rev. B 88, 075202). Each is under its method's name: the screened hybrid HSE06; DD-PBE0, an unscreened hybrid with a share of 1/ε∞ = 0.311 of exact exchange (with ε∞ from r²SCAN in our DFT code); the meta-GGA r²SCAN; or the GGA PBEsol. With less exact exchange a trapped carrier tends to spread further. The cell has 160 sites, on r²SCAN's lattice from our DFT code, with the Γ point alone, a cutoff of 400 eV and the PAW files Al_GW, N, O and Si_GW. The starting structure and the spin came from an earlier search over sites, shapes and spins, in r²SCAN and HSE06 in our DFT code. HSE06 relaxed it at that spin, aiming at forces under 0.05 eV/Å. Each method was then made self-consistent at that one structure and spin, from HSE06's orbitals. The contact term includes VASP's perturbative term for the core's polarisation at N and O, which VASP finds with a GGA's potential in every method. It leaves out the frozen core's polarisation at Al and Si. No zero-field splitting is given, since this method can't give one for spins on heavier atoms or on separate anions. The calculation is scalar-relativistic, with no spin–orbit coupling, and so has no g shift and no orbital term. It has no vibrations either. Nuclear spins, moments and abundances are from EasySpin's table, after Stone (IAEA INDC(NDS)-0658 and 0650).", "lab_check": "For nuclei other than transition-metal guests' own, the method passed its check against 73 measured couplings of 45 centres: HSE06's median error in a coupling's size was 7%, with 65 within 30%. DD-PBE0's was 7%, r²SCAN's 10% and PBEsol's 19%. HSE06's median error in 16 measured quadrupole couplings' sizes was 8%, and 58 of 71 centres had the point group of their source's model. Signs weren't checked, and many of the measured values were read from abstracts or from others' tables. Another 8 measured centres have no finished calculation.", "known_error": "In tests in HSE06 on a few centres, the largest coupling of the atom with the most spin changed by up to 7% in a cell twice as large (5 centres, in SiC, AlN, Si₃N₄ and HfO₂), by up to 3% with a higher cutoff and finer grids (9 centres), and by under 1% when relaxed further (10). In the first two of those tests, weaker couplings changed by up to 11% and 6%. All of those were at the Γ point. For five more centres in smaller cells of InGaZnO₄, In₂O₃ and ZnO, three of them at a mean-value point, the higher cutoff and finer grids changed none by over 4%. In narrower gaps the spin reaches further, and the errors are larger: for Se⁺ in Si, in PBEsol, 512 sites on a mesh changed the nearest Si's coupling by about 20%, and a weaker one by over a factor of two. Each PAW file was tested on a few small radicals or free ions, against all-electron X2C in PySCF in the same functional, with the coupling's operator by our own code. Each isotope below has VASP's error in a for the worst test with s-like spin, and for the worst with pure p or d spin, whose a comes from polarisation alone, where there was such a test. Those errors are percentages of the all-electron HSE06 value, and a positive one lies on the side away from zero. With p or d spin, much of r²SCAN's and PBEsol's difference from HSE06 in a is this error in the core's treatment, so b and the atoms' spins compare the functionals more fairly. The field gradients weren't tested in that way. Quadrupole couplings of B, Zn, Ga, Ge and In may be somewhat off. Searching 61 defects again, with three times the random moves, found a lower state at 7 of their 183 stable charges (4%).", "definitions": "Couplings are for H = S·A·I, with the state's whole spin S, and include the sign of the isotope's magnetic moment. The isotropic part a is the contact term. The axial part b is half of the dipolar principal value of largest size, so an axial tensor has a + 2b along its axis and a − b across it. At g = 2, 28.0 MHz splits a line by 1 mT. Vzz is the electric field gradient's principal value of largest size, and η is |Vxx − Vyy|/|Vzz|. In the methods other than HSE06, b and Vzz are from the principal values whose axes lie nearest to HSE06's. An atom's spin is the net spin, in electrons, of all the space that is nearer to it than to any other atom, so a vacancy's is shared among its neighbours. The parts by angular momentum are those within its PAW sphere, which misses much of a diffuse orbital and can take in some of a neighbour's. Places are in Å from the defect's middle. They and the axes are in the Cartesian frame of the primitive cell below. A small v is a vacancy.", "notes": ["The quadrupole coupling of Al may be somewhat too small, through its PAW file."], "structure_in_HSE06": {"in_words": "One Al lies on a 4-fold site of Si, with 1 O at 1.67 Å and 3 N at 1.79 to 1.90 Å.", "atoms_as_element_x_y_z_spin": ["Al 0.00 0.00 0.00 -0.01", "O -1.64 -0.26 0.19 0.03", "N 1.11 -1.17 0.77 0.07", "N 0.51 0.30 -1.79 0.76", "N 0.50 1.67 0.76 0.76"]}, "spin_on_all_atoms_by_element": {"HSE06": {"Al": -0.01, "N": 1.87, "O": 0.15, "Si": -0.01}, "DD-PBE0": {"Al": -0.01, "N": 1.89, "O": 0.13, "Si": -0.01}, "r²SCAN": {"Al": -0.01, "N": 1.84, "O": 0.21, "Si": -0.03}, "PBEsol": {"Al": 0.0, "N": 1.74, "O": 0.27, "Si": 0.0}}, "isotopes": {"²⁷Al": {"I": "5/2", "γ/2π_MHz/T": 11.103, "Q_barn": 0.1466, "natural_abundance_percent": 100.0, "tests_on_radicals": {"with s-like spin": {"all_electron_a_in_HSE06_MHz": 640, "VASP's_error_percent": {"HSE06": -1, "r²SCAN": -5, "PBEsol": 0}}, "with pure p spin": {"all_electron_a_in_HSE06_MHz": -118, "VASP's_error_percent": {"HSE06": 4, "r²SCAN": 11, "PBEsol": -4}}, "VASP's_error_in_b_in_HSE06_percent": 0}}, "¹⁴N": {"I": "1", "γ/2π_MHz/T": 3.078, "Q_barn": 0.02044, "natural_abundance_percent": 99.632, "tests_on_radicals": {"with s-like spin": {"all_electron_a_in_HSE06_MHz": 127, "VASP's_error_percent": {"HSE06": 2, "r²SCAN": 13, "PBEsol": 5}}, "with pure p spin": {"all_electron_a_in_HSE06_MHz": 26.2, "VASP's_error_percent": {"HSE06": 6, "r²SCAN": 67, "PBEsol": 22}}, "VASP's_error_in_b_in_HSE06_percent": 3}}, "²⁹Si": {"I": "1/2", "γ/2π_MHz/T": -8.465, "natural_abundance_percent": 4.6832, "tests_on_radicals": {"with s-like spin": {"all_electron_a_in_HSE06_MHz": -416, "VASP's_error_percent": {"HSE06": 1, "r²SCAN": -5, "PBEsol": 2}}, "with pure p spin": {"all_electron_a_in_HSE06_MHz": -145, "VASP's_error_percent": {"HSE06": 3, "r²SCAN": -15, "PBEsol": 8}}, "VASP's_error_in_b_in_HSE06_percent": -1}}, "¹⁷O": {"I": "5/2", "γ/2π_MHz/T": -5.774, "Q_barn": -0.0256, "natural_abundance_percent": 0.038, "tests_on_radicals": {"with s-like spin": {"all_electron_a_in_HSE06_MHz": -275, "VASP's_error_percent": {"HSE06": 3, "r²SCAN": 15, "PBEsol": 6}}, "with pure p spin": {"all_electron_a_in_HSE06_MHz": -58.8, "VASP's_error_percent": {"HSE06": 5, "r²SCAN": 69, "PBEsol": 19}}, "VASP's_error_in_b_in_HSE06_percent": 2}}}, "about_the_shells": "No symmetry was imposed on the runs. The approximate point group has those of the crystal's operations that keep the nearby atoms within 0.07 Å (0.2 Å in a flexible network, if its bonds match), and the main spins and their couplings within 15%, in HSE06 or on a mesh if one was run. Spins and tensors are averaged over it, since the supercell and its k-point often have less symmetry than the defect. Where they split like nuclei by more than that, the group found is too low. A shell is the nuclei of one element that lie about as far from the defect's middle and whose principal values match within about 5% of the largest, by symmetry or by chance. Its values are their mean, and its place, neighbours and axis are those of one of them. Only the defect's own atoms, those with the most spin and the most strongly coupled are given, and none that lies nearly as close to the defect's image in the next cell. The values are for one frozen structure, whose spin can be gathered on fewer atoms than ESR finds. A real centre that hops or tunnels between like distortions shows their average, and one on another of the host's sites may differ.", "approximate_point_group": "C1", "shells": [{"nucleus": "²⁷Al", "count": 1, "role": "the defect's own", "place_Å": "0.00 0.00 0.00", "from_the_nearest_atom_with_the_most_spin_Å": 1.88, "neighbours": "1 O at 1.67 Å and 3 N at 1.79 to 1.90 Å", "spin_on_each_atom": {"HSE06": -0.008, "DD-PBE0": -0.007, "r²SCAN": -0.011, "PBEsol": -0.004}, "spin_in_its_sphere_in_HSE06": {"s": -0.005, "p": -0.011, "d": 0.002}, "isotropic_a_MHz": {"HSE06": -23.5, "DD-PBE0": -24.8, "r²SCAN": -21.1, "PBEsol": -14.0}, "axial_b_MHz": {"HSE06": -0.41, "DD-PBE0": -0.42, "r²SCAN": -0.3, "PBEsol": -0.18}, "principal_values_in_HSE06_MHz": [-24.3, -23.2, -23.0], "axis_of_b_in_HSE06": "0.92 -0.33 0.19", "quadrupole_coupling_eQVzz/h_MHz": {"HSE06": -11.8, "DD-PBE0": -12.2, "r²SCAN": -10.4, "PBEsol": -9.62}, "η_in_HSE06": 0.9}, {"nucleus": "¹⁴N", "count": 2, "role": "the one with the most spin in HSE06", "place_Å": "0.50 1.67 0.76", "neighbours": "2 Si at 1.76 to 1.77 Å and 1 Al at 1.90 Å", "spin_on_each_atom": {"HSE06": 0.762, "DD-PBE0": 0.809, "r²SCAN": 0.636, "PBEsol": 0.478}, "spin_in_its_sphere_in_HSE06": {"s": 0.018, "p": 0.49}, "isotropic_a_MHz": {"HSE06": 12.0, "DD-PBE0": 13.1, "r²SCAN": 18.8, "PBEsol": 5.31}, "core's_part_of_a_in_HSE06_MHz": -17.8, "axial_b_MHz": {"HSE06": 17.9, "DD-PBE0": 18.9, "r²SCAN": 15.3, "PBEsol": 10.9}, "principal_values_in_HSE06_MHz": [47.8, -6.2, -5.71], "axis_of_b_in_HSE06": "0.85 -0.47 0.23", "quadrupole_coupling_eQVzz/h_MHz": {"HSE06": 4.51, "DD-PBE0": 4.88, "r²SCAN": 3.5, "PBEsol": 2.06}, "η_in_HSE06": 0.37}, {"nucleus": "²⁹Si", "count": 1, "place_Å": "0.04 1.83 -2.53", "from_the_nearest_atom_with_the_most_spin_Å": 1.77, "neighbours": "1 O at 1.60 Å and 3 N at 1.70 to 1.77 Å", "spin_on_each_atom": {"HSE06": -0.004, "DD-PBE0": -0.004, "r²SCAN": -0.006, "PBEsol": 0.0}, "spin_in_its_sphere_in_HSE06": {"s": -0.003, "p": -0.009, "d": 0.002}, "isotropic_a_MHz": {"HSE06": 13.4, "DD-PBE0": 14.1, "r²SCAN": 12.0, "PBEsol": 8.59}, "axial_b_MHz": {"HSE06": 0.27, "DD-PBE0": 0.27, "r²SCAN": 0.26, "PBEsol": 0.16}, "principal_values_in_HSE06_MHz": [13.9, 13.3, 13.0], "axis_of_b_in_HSE06": "0.83 0.56 -0.03"}, {"nucleus": "²⁹Si", "count": 1, "place_Å": "1.40 2.94 -0.06", "from_the_nearest_atom_with_the_most_spin_Å": 1.76, "neighbours": "1 O at 1.61 Å and 3 N at 1.70 to 1.76 Å", "spin_on_each_atom": {"HSE06": -0.007, "DD-PBE0": -0.006, "r²SCAN": -0.009, "PBEsol": -0.002}, "spin_in_its_sphere_in_HSE06": {"s": -0.003, "p": -0.009, "d": 0.001}, "isotropic_a_MHz": {"HSE06": 12.7, "DD-PBE0": 13.4, "r²SCAN": 11.8, "PBEsol": 7.81}, "axial_b_MHz": {"HSE06": -0.24, "DD-PBE0": -0.25, "r²SCAN": -0.25, "PBEsol": -0.11}, "principal_values_in_HSE06_MHz": [13.1, 12.8, 12.2], "axis_of_b_in_HSE06": "0.21 0.66 0.72"}, {"nucleus": "²⁹Si", "count": 2, "place_Å": "1.42 -1.03 -2.52", "from_the_nearest_atom_with_the_most_spin_Å": 1.77, "neighbours": "1 O at 1.60 Å and 3 N at 1.70 to 1.77 Å", "spin_on_each_atom": {"HSE06": -0.005, "DD-PBE0": -0.004, "r²SCAN": -0.007, "PBEsol": -0.002}, "spin_in_its_sphere_in_HSE06": {"s": -0.003, "p": -0.009, "d": 0.002}, "isotropic_a_MHz": {"HSE06": 12.1, "DD-PBE0": 12.8, "r²SCAN": 11.0, "PBEsol": 7.83}, "axial_b_MHz": {"HSE06": -0.17, "DD-PBE0": -0.15, "r²SCAN": -0.16, "PBEsol": -0.15}, "principal_values_in_HSE06_MHz": [12.4, 12.1, 11.7]}, {"nucleus": "¹⁷O", "count": 2, "place_Å": "2.95 -0.65 -2.22", "from_the_nearest_atom_with_the_most_spin_Å": 2.65, "neighbours": "2 Si at 1.60 to 1.64 Å", "spin_on_each_atom": {"HSE06": 0.027, "DD-PBE0": 0.025, "r²SCAN": 0.03, "PBEsol": 0.032}, "spin_in_its_sphere_in_HSE06": {"s": 0.002, "p": 0.025}, "isotropic_a_MHz": {"HSE06": -5.51, "DD-PBE0": -6.07, "r²SCAN": -5.5, "PBEsol": -3.92}, "core's_part_of_a_in_HSE06_MHz": 2.0, "axial_b_MHz": {"HSE06": -2.62, "DD-PBE0": -2.44, "r²SCAN": -2.85, "PBEsol": -2.69}, "principal_values_in_HSE06_MHz": [-10.7, -2.96, -2.83], "axis_of_b_in_HSE06": "-0.48 0.78 0.40", "quadrupole_coupling_eQVzz/h_MHz": {"HSE06": -5.11, "DD-PBE0": -5.2, "r²SCAN": -4.73, "PBEsol": -4.59}, "η_in_HSE06": 0.25}, {"nucleus": "¹⁷O", "count": 1, "place_Å": "-1.50 2.10 2.54", "from_the_nearest_atom_with_the_most_spin_Å": 2.71, "neighbours": "2 Si at 1.61 to 1.64 Å", "spin_on_each_atom": {"HSE06": 0.03, "DD-PBE0": 0.028, "r²SCAN": 0.035, "PBEsol": 0.037}, "spin_in_its_sphere_in_HSE06": {"s": 0.001, "p": 0.028}, "isotropic_a_MHz": {"HSE06": -1.83, "DD-PBE0": -2.16, "r²SCAN": -2.44, "PBEsol": -1.07}, "core's_part_of_a_in_HSE06_MHz": 2.33, "axial_b_MHz": {"HSE06": -2.95, "DD-PBE0": -2.76, "r²SCAN": -3.22, "PBEsol": -3.08}, "principal_values_in_HSE06_MHz": [-7.73, 1.15, 1.09], "axis_of_b_in_HSE06": "-0.37 0.13 0.92", "quadrupole_coupling_eQVzz/h_MHz": {"HSE06": -5.36, "DD-PBE0": -5.42, "r²SCAN": -5.04, "PBEsol": -4.96}, "η_in_HSE06": 0.21}, {"nucleus": "¹⁴N", "count": 1, "place_Å": "1.11 -1.17 0.77", "from_the_nearest_atom_with_the_most_spin_Å": 2.9, "neighbours": "2 Si at 1.69 to 1.71 Å and 1 Al at 1.79 Å", "spin_on_each_atom": {"HSE06": 0.074, "DD-PBE0": 0.059, "r²SCAN": 0.095, "PBEsol": 0.101}, "spin_in_its_sphere_in_HSE06": {"s": 0.003, "p": 0.053}, "isotropic_a_MHz": {"HSE06": 3.48, "DD-PBE0": 3.37, "r²SCAN": 4.29, "PBEsol": 2.42}, "core's_part_of_a_in_HSE06_MHz": -1.93, "axial_b_MHz": {"HSE06": 1.86, "DD-PBE0": 1.51, "r²SCAN": 2.28, "PBEsol": 2.24}, "principal_values_in_HSE06_MHz": [7.19, 1.75, 1.49], "axis_of_b_in_HSE06": "0.54 0.76 -0.37", "quadrupole_coupling_eQVzz/h_MHz": {"HSE06": -1.25, "DD-PBE0": -1.35, "r²SCAN": -1.0, "PBEsol": -0.89}, "η_in_HSE06": 0.83}], "agreement_between_methods": {"about": "Each is against HSE06. The overlap is 1 − Σ|s − s′|/Σ(|s| + |s′|) over all atoms, and is 1 where their spins are the same. The counts and the mean are over the shells above that have a principal value of 5 MHz or more in HSE06, and the mean is of the changes' sizes, in the principal value whose axis lies nearest to that of HSE06's largest.", "DD-PBE0": {"overlap_of_the_atoms'_spins": 0.95, "shells_with_the_same_sign_of_a": "8 of 8", "same_strongest_shell": true, "mean_change_in_the_largest_principal_value_percent": 5}, "r²SCAN": {"overlap_of_the_atoms'_spins": 0.87, "shells_with_the_same_sign_of_a": "8 of 8", "same_strongest_shell": true, "mean_change_in_the_largest_principal_value_percent": 10}, "PBEsol": {"overlap_of_the_atoms'_spins": 0.72, "shells_with_the_same_sign_of_a": "8 of 8", "same_strongest_shell": true, "mean_change_in_the_largest_principal_value_percent": 27}}, "host_crystal": {"space_group": "Cmc2_1", "primitive_cell_Å": ["0.0000 0.0000 4.8559", "4.4423 2.7505 0.0000", "-4.4423 2.7505 0.0000"], "supercell_matrix": [[-2, 2, 1], [-2, -2, -1], [0, -2, 1]], "nearest_image_Å": 13.5}, "run_times": ["a rough start in PBEsol or PBEsol+U, an HSE06 relaxation, and the couplings in HSE06 and then in the three other methods, in VASP (160 atoms): 2,703 s on 16 vCPUs (Intel Xeon)."]}